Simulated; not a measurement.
{"formula": "Rb2GdTmS4", "space_group": "P-3m1", "property": "relaxed structure and formation energy", "method": {"name": "r²SCAN+rVV10", "program": "our DFT code"}, "notes": ["A learned potential took the relaxation's first steps, and DFT finished it. No distortion of lower symmetry was looked for, except any that an order of spins or orbitals brings, so the crystal may be unstable against one.", "The hull is built from a list of measured and predicted phases of these elements, in the same method. Most of those were relaxed by a learned potential and then loosely by DFT, which in a few left the potential's cell as it was.", "A label such as S1 counts that element's sites, in the structure's order.", "Our list of phases has no other structure of this formula, so none was compared.", "Tm is calculated as trivalent, with its 4f electrons held in the core, so their moment and levels are left out. Its PAW file is pslibrary's, regenerated with an added f projector that was set by agreement with VASP.", "Holding 4f in the core leaves false steps in formation energy from one lanthanide to the next. The energy above the hull mostly cancels these steps. A frozen 4f shell overstates the lanthanides' contraction. In our r²SCAN tests against measured cells, insulators' volumes were typically 2% too large with Pr or Nd and 1 to 2% too small with Dy to Tm, against 0.5% too large with Y, La or Lu. Tm's empty 4f level may really lie below the conduction band, and narrow the gap.", "Its gap is called direct or indirect in the zone of the magnetic cell, which is twice as large as the crystal's primitive cell and folds its bands.", "The gap in r²SCAN+rVV10 is usually too narrow, unless a real 4f level lies inside it.", "r²SCAN+rVV10 can choose the wrong magnetic order, or give one to a crystal that really has none."], "values": {"formation_energy_eV_per_atom": -2.157, "energy_above_hull_meV_per_atom": 3, "band_gap_eV": 2.66, "gap_is_direct": true, "least_direct_gap_eV": 2.66, "density_g_per_cm3": 4.85, "volume_Å3_per_atom": 26.77, "magnetic_order_without_the_4f_moments_of_Tm": "antiferromagnetic", "kind_of_order_is_decided_in_this_method": true, "net_moment_without_the_4f_moments_of_Tm_μB_per_formula_unit": 0.0, "dimensions_of_bonding": 3, "is_polar": false, "nearest_neighbours_Å": {"Tm–S": 2.73, "Gd–S": 2.78, "Rb–S": 3.29}, "neighbours": {"Rb": "6 S (3 at 3.29 and 3 at 3.30 Å) [RbS₆ trigonal prism]", "Gd": "6 S at 2.78 Å [GdS₆ octahedron, angles 87 to 93°]", "Tm": "6 S at 2.73 Å [TmS₆ octahedron, angles 85 to 95°]", "S1": "3 Tm at 2.73 Å and 3 Rb at 3.30 Å", "S2": "3 Gd at 2.78 Å and 3 Rb at 3.29 Å"}, "lowest_mixture_of_other_formulas": [{"formula": "RbGdS2", "space_group": "R-3m", "share_of_atoms": 0.5, "formation_energy_eV_per_atom": -2.139, "structure_is_from": "the Materials Project"}, {"formula": "RbTmS2", "space_group": "R-3m", "share_of_atoms": 0.5, "formation_energy_eV_per_atom": -2.182, "structure_is_from": "the Materials Project"}], "energy_above_that_mixture_meV_per_atom": 3}, "structure": {"cell": {"a": 4.029, "c": 15.231}, "sites": [["Rb", "2d", "1/3", "2/3", 0.2524], ["Gd", "1a", 0, 0, 0], ["Tm", "1b", 0, 0, 0.5], ["S", "2d", "1/3", "2/3", 0.5941], ["S", "2d", "1/3", "2/3", 0.9007]], "relaxed_in": "r²SCAN+rVV10", "before_relaxation": {"source": "a calculated one from the Open Quantum Materials Database", "space_group": "P-3m1", "cell": {"a": 4.06, "c": 15.353}, "sites": [["Rb", "2d", "1/3", "2/3", 0.2519], ["Gd", "1a", 0, 0, 0], ["Tm", "1b", 0, 0, 0.5], ["S", "2d", "1/3", "2/3", 0.5939], ["S", "2d", "1/3", "2/3", 0.9019]]}}, "notes_on_the_results": {"notes": ["Through its 6 S, Gd shares edges with 6 Gd. Through its 6 S, Tm shares edges with 6 Tm. That count leaves out Rb.", "The formation energy is relative to bcc Rb, ferromagnetic hcp Gd, hcp Tm (taken without spin, though weak 5d moments would lower that metal by about 25 meV per atom in r²SCAN with 4f frozen) and orthorhombic S₈."], "on_the_method": {"known_error": "On compounds with a large volume per atom in our tests, it missed measured formation enthalpies by 0.06 eV per atom and volumes by 1.7% on average. Its competing phases and elements may have used any of our builds. Put on one zero, their energies agreed within 0.13 meV per atom in nine of ten, but about one magnetic run in fifty ended in another state."}}, "run_times": {"relaxation_and_ground_state": ["The learned potential PET-OMat, first guess at the structure, which DFT may not use (8 atoms): 11 s on 4 vCPUs (AMD EPYC).", "Our DFT code, r²SCAN+rVV10 single point, 5 runs (spin-polarised): from 14 s (8 atoms, 72 k-points, light settings) to 24 s (8 atoms, 225 k-points) on 4 vCPUs (Intel Xeon), summing to 94 s.", "Our DFT code, r²SCAN+rVV10 single point, 5 runs (spin-polarised): from 6 s (16 atoms, 36 k-points, light settings) to 30 s (32 atoms, 24 k-points, light settings) on 16 vCPUs, summing to 80 s.", "Our DFT code, r²SCAN+rVV10 relaxation (8 atoms, 72 k-points, spin-polarised, 4 steps): 8 s on 16 vCPUs (Intel Xeon).", "Our DFT code, r²SCAN+rVV10 single point with band energies, 2 runs (16 atoms, 150 k-points, spin-polarised): 12 s (bands at 10 k-points) and 17 s (bands at 56 k-points) on 16 vCPUs (AMD EPYC).", "Together these used 38 vCPU-minutes."]}}